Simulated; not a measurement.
{"formula": "KFeF4", "space_group": "Cmcm", "property": "infrared spectrum", "method": {"name": "r²SCAN+U (U = 2.5 eV on Fe), from the harmonic vibrations at Γ and the Born charges, with those charges from Berry phases, and with the electronic permittivity in HSE06", "program": "dft", "known_error": "In our tests of r²SCAN on 200 measured infrared and Raman lines of 41 crystals, half of the frequencies were within 1.6% and nine in ten within 7%, soft ones worst, but no intensity was compared with a measurement; none of those tests was on a magnet."}, "notes": ["In our tests HSE06's electronic permittivity was 5% below the measured one in MnO, and 7 to 25% below PBEsol+U's in four oxides.", "By symmetry, the optical modes are 4Ag + 3B1g + B2g + 4B3g, seen in Raman spectra alone; 7B1u + 7B2u + 4B3u, seen in infrared spectra alone; and 3Au, seen in neither.", "Only a few kinds of bond are examined in naming a mode's motion, so it may also stretch others.", "The magnetic order has less symmetry than the atoms, and the modes are averaged over its domains, so any splitting that it causes is left out.", "The lines are at their harmonic, transverse frequencies. Stability away from Γ wasn't calculated. Intensities are areas, averaged over directions and for a mole of the formula as it's written. A relative one has the largest as 100, and is null where symmetry forbids the line. Brackets give the direction of the field that is absorbed. Only the main shares of the kinetic energy are given.", "The remaining notes are on the crystal's structure and ground state.", "In our tests on five chlorides and bromides, the gap in r²SCAN with a U was up to 1.5 eV too narrow. We have tested no fluoride, whose gap may be several eV too narrow.", "r²SCAN+U can choose the wrong magnetic order, or give one to a crystal that really has none."], "caution": "Some of these results are doubtful; see the notes after them.", "values": {"infrared_active_lines": 18, "strongest_line_cm-1": 543, "its_intensity_km_per_mol": 386, "total_intensity_km_per_mol": 1814, "highest_polar_longitudinal_frequency_cm-1": 635, "lines": [{"frequency_cm-1": 89, "symmetry": "B1u (∥ c)", "relative_intensity": 0, "raman_active": false, "kinetic_energy": "F 65%, Fe 25%"}, {"frequency_cm-1": 97, "symmetry": "Au", "relative_intensity": null, "raman_active": false, "kinetic_energy": "Fe 59%, F 41%"}, {"frequency_cm-1": 104, "symmetry": "B3u (∥ a)", "relative_intensity": 0, "raman_active": false, "kinetic_energy": "K 49%, F 35%, Fe 16%"}, {"frequency_cm-1": 105, "symmetry": "Ag", "relative_intensity": null, "raman_active": true, "kinetic_energy": "K 83%, F 17%"}, {"frequency_cm-1": 107, "symmetry": "B1g", "relative_intensity": null, "raman_active": true, "kinetic_energy": "K 87%"}, {"frequency_cm-1": 109, "symmetry": "B1u (∥ c)", "relative_intensity": 1, "raman_active": false, "kinetic_energy": "F 42%, K 37%, Fe 21%"}, {"frequency_cm-1": 122, "symmetry": "B2u (∥ b)", "relative_intensity": 19, "raman_active": false, "kinetic_energy": "K 67%, F 30%"}, {"frequency_cm-1": 148, "symmetry": "B2u (∥ b)", "relative_intensity": 0, "raman_active": false, "kinetic_energy": "F 87%"}, {"frequency_cm-1": 152, "symmetry": "Ag", "relative_intensity": null, "raman_active": true, "kinetic_energy": "F 83%, K 17%"}, {"frequency_cm-1": 163, "symmetry": "B3g", "relative_intensity": null, "raman_active": true, "kinetic_energy": "K 92%"}, {"frequency_cm-1": 173, "symmetry": "B1u (∥ c)", "relative_intensity": 0, "raman_active": false, "kinetic_energy": "F 65%, K 24%"}, {"frequency_cm-1": 174, "symmetry": "B3u (∥ a)", "relative_intensity": 0, "raman_active": false, "kinetic_energy": "F 68%, K 18%"}, {"frequency_cm-1": 178, "symmetry": "B1g", "relative_intensity": null, "raman_active": true, "kinetic_energy": "F 100%"}, {"frequency_cm-1": 189, "symmetry": "B2u (∥ b)", "relative_intensity": 1, "raman_active": false, "kinetic_energy": "F 96%"}, {"frequency_cm-1": 195, "symmetry": "Au", "relative_intensity": null, "raman_active": false, "kinetic_energy": "F 70%, Fe 30%"}, {"frequency_cm-1": 200, "symmetry": "B3g", "relative_intensity": null, "raman_active": true, "kinetic_energy": "F 93%"}, {"frequency_cm-1": 208, "symmetry": "B2g", "relative_intensity": null, "raman_active": true, "kinetic_energy": "F 100%"}, {"frequency_cm-1": 209, "symmetry": "B1u (∥ c)", "relative_intensity": 69, "raman_active": false, "kinetic_energy": "F 64%, Fe 32%"}, {"frequency_cm-1": 215, "symmetry": "B3u (∥ a)", "relative_intensity": 82, "raman_active": false, "kinetic_energy": "F 62%, Fe 28%"}, {"frequency_cm-1": 219, "symmetry": "B1g", "relative_intensity": null, "raman_active": true, "kinetic_energy": "F 87%"}, {"frequency_cm-1": 230, "symmetry": "B2u (∥ b)", "relative_intensity": 0, "raman_active": false, "kinetic_energy": "F 84%"}, {"frequency_cm-1": 243, "symmetry": "B1u (∥ c)", "relative_intensity": 9, "raman_active": false, "kinetic_energy": "F 69%, Fe 28%"}, {"frequency_cm-1": 287, "symmetry": "B2u (∥ b)", "relative_intensity": 1, "raman_active": false, "kinetic_energy": "F 77%, Fe 20%"}, {"frequency_cm-1": 289, "symmetry": "Ag", "relative_intensity": null, "raman_active": true, "kinetic_energy": "F 100%"}, {"frequency_cm-1": 389, "symmetry": "B2u (∥ b)", "relative_intensity": 8, "raman_active": false, "kinetic_energy": "Fe 78%, F 22%", "motion": "stretches Fe–F"}, {"frequency_cm-1": 425, "symmetry": "B3g", "relative_intensity": null, "raman_active": true, "kinetic_energy": "F 100%", "motion": "stretches Fe–F"}, {"frequency_cm-1": 461, "symmetry": "Au", "relative_intensity": null, "raman_active": false, "kinetic_energy": "F 90%", "motion": "stretches Fe–F"}, {"frequency_cm-1": 465, "symmetry": "B3u (∥ a)", "relative_intensity": 90, "raman_active": false, "kinetic_energy": "F 90%", "motion": "stretches Fe–F"}, {"frequency_cm-1": 470, "symmetry": "B1u (∥ c)", "relative_intensity": 85, "raman_active": false, "kinetic_energy": "F 89%", "motion": "stretches Fe–F"}, {"frequency_cm-1": 501, "symmetry": "Ag", "relative_intensity": null, "raman_active": true, "kinetic_energy": "F 100%", "motion": "stretches Fe–F"}, {"frequency_cm-1": 525, "symmetry": "B1u (∥ c)", "relative_intensity": 3, "raman_active": false, "kinetic_energy": "F 60%, Fe 40%", "motion": "stretches Fe–F"}, {"frequency_cm-1": 543, "symmetry": "B2u (∥ b)", "relative_intensity": 100, "raman_active": false, "kinetic_energy": "F 59%, Fe 41%", "motion": "stretches Fe–F"}, {"frequency_cm-1": 557, "symmetry": "B3g", "relative_intensity": null, "raman_active": true, "kinetic_energy": "F 100%", "motion": "stretches Fe–F"}]}, "structure": {"cell": {"a": 3.942, "b": 12.135, "c": 7.661}, "sites": [["K", "4c", 0, 0.2712, 0.25], ["Fe", "4a", 0, 0, 0], ["F", "4b", 0, 0.5, 0], ["F", "4c", 0, 0.0379, 0.25], ["F", "8f", 0, 0.1518, 0.5508]], "relaxed_in": "r²SCAN+U (U = 2.5 eV on Fe)", "starting_structure": "a calculated one from the Materials Project"}, "ground_state": {"method": "r²SCAN+U", "program": "dft", "energy_above_hull_meV_per_atom": 0, "magnetic_order": "antiferromagnetic"}, "notes_on_the_results": {"notes": ["The second strongest line, at 465 cm⁻¹, is 90% as strong as the strongest, so a small error could make them change places.", "The Born charges, as means over directions and each element's atoms, are 1.20 for K, 3.46 for Fe and −1.16 for F. A line's dipole needn't follow from the mean Born charges, since their principal values run from −2.45 to −0.57 for F."]}, "run_times": {"this_property": ["r²SCAN+U finite-difference Γ-point phonons with their ground state (24 atoms, 24 k-points, spin-polarised): 2.9 min on 16 vCPUs (AMD EPYC).", "r²SCAN+U single point with Berry-phase polarisation, 21 runs (24 atoms, 36 k-points, spin-polarised): 9 to 31 s each on 16 vCPUs (AMD EPYC), summing to 6.5 min.", "HSE06 single point (24 atoms, 8 k-points, spin-polarised): 21 s on 16 vCPUs (AMD EPYC).", "HSE06 DFPT permittivity and Born charges with their ground state (24 atoms, 8 k-points, further k-points of its own for the field's response, spin-polarised): 3.0 min on 32 vCPUs (AMD EPYC).", "Together these used 4.2 vCPU-hours."]}}